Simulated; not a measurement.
{"formula": "Ti2RhIn", "space_group": "P4/mmm", "property": "altermagnetism and spin splitting", "method": {"name": "r²SCAN", "program": "dft", "known_error": "Its classing of a given order agreed with a second analysis for all 137 antiferromagnets in our tests, so it is as sure as the calculated order and structure."}, "notes": ["The remaining notes are on the crystal's structure and ground state.", "r²SCAN can give a metal moments that are too large, or that the real one lacks, and can choose the wrong order."], "structure": {"cell": {"a": 2.919, "c": 7.999}, "sites": [["Ti", "2g", 0, 0, 0.2141], ["Rh", "1c", 0.5, 0.5, 0], ["In", "1d", 0.5, 0.5, 0.5]], "relaxed_in": "r²SCAN", "starting_structure": "a calculated one from the Alexandria database"}, "values": {"is_altermagnet": false, "largest_spin_moment_within_a_sphere_μB": 0.63}, "ground_state": {"method": "r²SCAN", "program": "dft", "energy_above_hull_meV_per_atom": 49, "magnetic_order": "antiferromagnetic"}, "notes_on_the_results": {"notes": ["In the calculated order, spins are parallel out to 2.92 Å, and opposed in all of the Ti–Ti pairs at 3.43 Å and in none at 4.13 Å. The real crystal's pattern can be another.", "It isn't an altermagnet, since an inversion takes one spin's atoms to the other's, which makes the two spins' bands the same at every k-point. None of the orders that were searched is one."]}}